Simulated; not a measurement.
{"formula": "CrAs", "space_group": "P6_3/mmc", "property": "magnetic moments under pressure", "method": {"name": "r²SCAN, from cells of slightly less and more volume with the shape and atoms relaxed, at 0 K", "program": "dft", "known_error": "In our tests of r²SCAN on three strongly magnetic metals, the net moment's fall with pressure was within 12% of the measured one in two of them, but three times too small in YFe₂, and in 29 crystals whose d ln m/d ln V was 1 or more, another meta-GGA found no magnetic order in half, and typically differed by a factor of two in the rest."}, "notes": ["r²SCAN can give V, Cr or Mn moments that are too large, or that the real metal lacks, and may then make it far too soft. In one test, on ten metals in which a third or more of the atoms were of those elements and had at least 1 μB, three bulk moduli were 24 to 43% below the measured ones, and the rest within 18%.", "The remaining notes are on the crystal's structure and ground state.", "r²SCAN can give a metal moments that are too large, or that the real one lacks, and can choose the wrong order.", "r²SCAN's large moments on Cr made several metals' volumes over 5% too large in our tests."], "structure": {"cell": {"a": 3.757, "c": 5.467}, "sites": [["Cr", "2a", 0, 0, 0], ["As", "2c", "1/3", "2/3", 0.25]], "relaxed_in": "r²SCAN", "starting_structure": "a calculated one from the Materials Project"}, "values": {"log_moment_slope_with_log_volume": 0.79, "hydrostatic_bulk_modulus_GPa": 102}, "ground_state": {"method": "r²SCAN", "program": "dft", "energy_above_hull_meV_per_atom": 0, "magnetic_order": "antiferromagnetic"}, "notes_on_the_results": {"notes": ["With 2% less and more volume (steps of 0.02 in ln V), and the shape and atoms relaxed, in the same magnetic order, the pressure changes by +2.13 and −1.96 GPa, which is a bulk modulus of 102 GPa. Each 1% of volume changes a by 0.29% and c by 0.42%.", "The integral of the spin density's size, which is 1.64 μB per atom, changes by −1.60% when squeezed and by +1.57% when stretched, so d ln m/d ln V is 0.79."]}, "run_times": {"this_property": ["r²SCAN relaxation in a fixed cell, 5 runs (4 atoms, 3,600 k-points, spin-polarised, 1 step): 13 to 18 s each on 16 vCPUs (AMD EPYC), summing to 78 s."]}}